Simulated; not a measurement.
{"formula": "Cs3Ca2CuCl9", "space_group": "C2/m", "property": "effective masses", "method": {"name": "r²SCAN+rVV10 without spin–orbit coupling or phonons, as the bare bands' conductivity masses, averaged over each edge's carriers at 300 K", "program": "The DFT code and BoltzTraP2 26.3.1"}, "notes": ["A carrier's mass is the harmonic mean over directions.", "The distance to the next band is the least at one k-point, among the states within 0.1 eV of the edge.", "A density-of-states mass is that of one band with both spins which would hold as many carriers.", "The moments are held in their order, which a real crystal may have lost at 300 K. Another order, even of nearly the same energy, can halve or double a heavy mass.", "Values are capped at 50 mₑ. A heavier mass is only rough, and the interpolation's noise can make it far too light.", "Coordinates of k are in the reciprocal axes of the conventional cell.", "The remaining notes are on the crystal's structure and ground state.", "Without a U, the gap in r²SCAN+rVV10 of a compound with moments on an open d shell can be several times too narrow.", "r²SCAN+rVV10 can choose the wrong magnetic order, or give one to a crystal that really has none."], "caution": "Some of these results are doubtful; see the notes after them.", "structure": {"cell": {"a": 12.671, "b": 7.439, "c": 9.034, "beta": 91.7}, "sites": [["Cs", "2a", 0, 0, 0], ["Cs", "4i", 0.3374, 0, 0.3324], ["Ca", "4i", 0.3305, 0, 0.82], ["Cu", "2c", 0, 0, 0.5], ["Cl", "2b", 0, 0.5, 0], ["Cl", "4e", 0.25, 0.25, 0], ["Cl", "4i", 0.1441, 0, 0.6573], ["Cl", "8j", 0.0861, 0.2403, 0.3454]], "relaxed_in": "r²SCAN+rVV10", "starting_structure": "a calculated one from the Alexandria database"}, "values": {"electron_mass_mₑ": 8.0, "electron_masses_by_direction_mₑ": {"at 6° from a": 5.8, "along b": 6.5, "at 6° from the normal to the ab plane": 22}, "electron_density_of_states_mass_mₑ": 3.5, "effective_density_of_conduction_states_at_300_K_per_cm3": 1.7e+20, "conduction_bottom_at": "zone-boundary point k = (1, 0, −0.5)", "distance_to_the_next_conduction_band_of_its_spin_eV": 4.73, "distance_to_the_conduction_bottom_of_the_other_spin_eV": 4.62, "hole_mass_mₑ": 8.9, "hole_masses_by_direction_mₑ": {"along b": 3.4, "at 22° from [10−1]": 22, "at 3° from [101]": "over 50"}, "hole_density_of_states_mass_mₑ": 5.2, "effective_density_of_valence_states_at_300_K_per_cm3": 3e+20, "valence_top_at": "zone-boundary point k = (0, 0, 0.5)", "distance_to_the_next_valence_band_of_its_spin_eV": 0.6, "distance_to_the_valence_top_of_the_other_spin_eV": 0.39}, "ground_state": {"method": "r²SCAN+rVV10", "program": "dft", "energy_above_hull_meV_per_atom": 27, "magnetic_order": "ferromagnetic", "kind_of_order_is_decided_in_this_method": false}, "notes_on_the_results": {"notes": ["Holes, whose edge lies at the zone-boundary point k = (0, 0, 0.5): 3.44 mₑ along b, 22.0 at 22° from [10−1] and 460 at 3° from [101], with a harmonic mean of 8.87. Their density-of-states mass, that of one band with both spins which would hold as many carriers as all their valleys do, is 5.24 mₑ. At the edge's own wavevector, the next band of its spin lies 0.67 eV lower. Among the states within 0.1 eV of the edge, that vertical distance falls to about 0.60 eV. The other spin's edge lies about 0.39 eV lower.", "The gap of these bands, 0.60 eV, is well under HSE06's, 2.56, but HSE06 can overstate the gaps of such compounds, so either may be the nearer.", "The remaining notes are on the crystal's structure and ground state.", "The crystal's relaxation began in space group P-3m1 with 15 atoms in the primitive cell, and didn't keep that symmetry.", "The magnetic order is undecided, since the lowest states are too close to rank with confidence."], "on_the_method": {"known_error": "We have no test on magnets or on bands as narrow as its electrons' and holes', whose masses depend strongly on the functional, and whose real carriers often hop as small polarons."}}, "run_times": {"this_property": ["r²SCAN+rVV10 single point with band energies, 5 runs (15 atoms, 84 k-points, spin-polarised): from 20 s (bands at 43 k-points) to 54 s (bands at 320 k-points) on 16 vCPUs (Intel Xeon), summing to 3.2 min.", "BoltzTraP2, band interpolation and Boltzmann transport (15 atoms, 3 bands, 233 irreducible k-points): 5 s on 4 vCPUs (Intel Xeon).", "Together these used 52 vCPU-minutes."]}}